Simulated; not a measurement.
{"material": "amorphous SiO₂/largely crystalline HfO₂ with an oxide layer of 75% Ta and 25% Li", "family": "dipole layers between amorphous silica and largely crystalline hafnia", "design": {"dopant": "Li", "codopant": "Ta", "share": 75}, "added_cations_1e14_per_cm2": {"Li": 1.81, "Ta": 5.44}, "method": "Learned potentials made this structure. NEP89 quenched the two films, and PET-MAD relaxed them, and then, with every mass set to 25 u, melted the middle of the stack at 5000 K, held it at 3200 K for 4.5 ps, cooled it to 1400 K in 9 ps and then to 100 K, and relaxed it. r²SCAN at 500 eV (PAW, Γ point, dipole correction) then relaxed it for up to 12 steps, towards 0.12 eV/Å. Atoms tagged 0 stayed where the potentials put them, and those tagged 2 moved as one body. The undoped stacks' and crystalline oxides' values were calculated beforehand in the DFT code, with the same PAW files. A threshold shift is the vacuum step of a blank, which is the same stack with a layer of HfO₂, less this stack's.", "check_against_measurements": "This method missed its check: for six elements, differences between mean shifts were 0.32 V off, where 0.25 was allowed and predicting no change gives 0.44. That supports a large change's direction, and not its size. The other quantities are unchecked. No measured shift was compared for Li.", "limits": "There is no silicon channel, gate metal or fixed charge, and the layer was put at the interface by hand. The potentials have no explicit long-range electrostatics. PET-MAD's energies favour large dipoles more than r²SCAN's do, so it probably exaggerates differences between layers. The slab's free faces can set its gap. The melt's height is fixed by an assumed volume for each oxide, which the added thickness mostly repeats.", "note": "This is one small glass. Its step scatters from glass to glass by 0.6 to 1.2 V, depending on the layer, so only the mean of many is a prediction. A state's shares are as the DFT code divides it among the atoms, and another division would give other shares.", "zero_of_the_shifts": "The blank only adds HfO₂ to HfO₂, which should shift nothing, yet its vacuum step lies 0.26 ± 0.05 V from that of the stack with no layer, for an unknown cause. So the zero of these shifts is unsure by about that much, and those from the blank were mostly more negative than the measured ones.", "threshold_shift_of_all_cells_V": {"mean": -0.517, "standard_error": 0.08, "cells": 126, "mean_from_the_stack_with_no_layer": -0.257}, "r2SCAN": {"vacuum_step_hafnia_less_silica_eV": -2.845, "slab_gap_eV": 2.884, "highest_filled_state_shares": {"O": 0.95, "Si": 0.05, "Hf": 0.0, "Ta": 0.01, "Li": 0.0}, "lowest_empty_state_shares": {"O": 0.39, "Si": 0.0, "Hf": 0.61, "Ta": 0.0, "Li": 0.0}, "threshold_shift_V": 1.218, "largest_force_left_eV_per_angstrom": 0.066, "dopants": {"Li": {"effective_coordination_number": 2.92, "oxygen_bond_angstrom": 1.976, "share_of_its_oxygens_on_Si": 0.14, "share_of_its_oxygens_on_Hf": 0.71}, "Ta": {"effective_coordination_number": 4.54, "oxygen_bond_angstrom": 1.905, "share_of_its_oxygens_on_Si": 0.39, "share_of_its_oxygens_on_Hf": 0.39}}, "Si_O_Si_bridges": 43, "oxygens_on_one_Si": 11, "O_O_bonds": 0}, "structure_from_the_learned_potentials": {"cell_angstrom": [10.5, 10.5, 29.0], "elements": "O O O Si O Si Si Si O O O O O O Si O Si Si O O O O O O Si O Si O O Si Si Si O Si O O O Si Si O O O O O O O O Si O O O Si O Si O O O O O O Si O Si O Si O Si O Si O Si O O O O O O O Hf O O O O O O Hf Hf Hf O Hf O Hf O O Hf O O O O O O O O O O Hf O O Hf O O O O Hf O Hf Hf O O O O Hf O Hf O O Hf O O O Hf Hf O O Hf Hf Hf Hf O Hf Hf O O Hf O Ta O O O O Ta Ta O Ta O O Li Ta O O O O Li O O O Ta O", "tags": "101000111111111001111000110001010101111100111011101011100000001001110000112112112122122211111222121211211222112211112222212112211111212222212221111111111111111111111111", "positions_angstrom": [[8.389, 9.196, 12.296], [4.009, 0.845, 5.696], [1.226, 1.552, 12.542], [4.506, 9.771, 5.811], [3.148, 3.468, 6.164], [2.521, 4.906, 6.76], [3.135, 4.88, 9.695], [9.078, 2.995, 9.217], [7.818, 0.617, 10.644], [9.475, 5.388, 10.89], [9.068, 2.449, 13.201], [9.357, 0.651, 16.554], [1.575, 5.243, 10.053], [0.93, 2.461, 17.941], [6.193, 0.425, 10.818], [4.399, 2.02, 8.056], [7.486, 9.611, 6.003], [3.833, 1.908, 9.656], [5.97, 10.405, 12.341], [2.573, 0.941, 10.187], [2.089, 4.494, 15.283], [7.993, 0.663, 5.861], [10.472, 0.589, 6.246], [8.596, 8.468, 5.588], [8.936, 9.964, 10.973], [6.816, 5.949, 10.362], [9.773, 7.464, 6.144], [3.448, 8.718, 5.1], [9.188, 4.302, 8.274], [1.485, 0.455, 11.337], [3.411, 1.947, 6.759], [7.876, 4.91, 10.89], [0.634, 7.739, 5.255], [10.453, 1.626, 13.568], [2.069, 1.305, 7.417], [2.145, 9.56, 11.848], [2.117, 6.997, 12.327], [9.466, 10.058, 15.373], [0.37, 4.532, 10.888], [7.828, 3.419, 10.163], [2.666, 6.396, 6.052], [0.243, 10.16, 8.641], [9.055, 8.762, 9.889], [10.434, 3.08, 10.184], [0.992, 4.478, 12.434], [9.349, 5.873, 6.071], [5.791, 9.832, 9.721], [2.362, 8.101, 11.104], [1.138, 8.033, 9.985], [8.902, 1.745, 8.14], [5.179, 1.659, 10.548], [9.834, 4.478, 6.785], [3.225, 3.322, 10.052], [7.892, 3.49, 13.611], [10.385, 0.164, 11.079], [1.863, 9.152, 6.94], [10.144, 7.732, 7.721], [6.03, 9.548, 5.23], [9.42, 3.087, 5.98], [0.948, 4.583, 6.934], [9.185, 1.55, 6.539], [3.348, 5.159, 8.117], [5.302, 6.889, 10.31], [7.209, 9.273, 7.566], [2.166, 7.961, 5.826], [6.369, 2.954, 13.976], [10.438, 8.599, 9.059], [7.623, 4.584, 12.478], [1.078, 0.036, 7.302], [4.611, 9.432, 7.409], [5.838, 8.989, 8.363], [5.655, 7.423, 8.752], [8.886, 2.828, 18.909], [2.422, 7.126, 15.118], [1.703, 4.298, 23.848], [5.808, 0.837, 20.245], [8.256, 0.533, 19.591], [4.142, 0.789, 23.898], [9.829, 1.072, 18.409], [6.028, 6.086, 18.285], [1.738, 2.552, 21.891], [4.794, 4.222, 16.254], [1.702, 0.798, 23.844], [6.954, 7.793, 23.848], [8.914, 6.858, 16.59], [5.579, 4.292, 22.374], [0.331, 4.295, 22.372], [8.248, 6.041, 23.472], [3.442, 5.756, 18.597], [7.186, 2.369, 19.79], [5.2, 7.836, 16.632], [1.782, 6.206, 19.735], [6.021, 2.542, 18.165], [4.144, 4.291, 23.898], [5.579, 0.79, 22.375], [9.392, 0.794, 23.9], [9.951, 0.137, 13.955], [1.74, 9.543, 21.89], [3.839, 5.032, 13.426], [9.395, 4.293, 23.898], [2.992, 0.569, 19.531], [0.456, 7.706, 20.214], [9.711, 2.546, 22.082], [3.177, 1.308, 16.868], [8.973, 5.806, 19.026], [8.246, 9.541, 23.473], [9.716, 9.546, 22.084], [4.462, 2.541, 22.085], [6.933, 9.52, 19.738], [2.999, 7.887, 19.965], [6.989, 6.044, 21.889], [9.714, 6.044, 22.079], [0.873, 6.748, 17.815], [4.976, 4.351, 18.255], [5.29, 9.574, 18.476], [2.007, 2.666, 16.041], [8.244, 2.543, 23.475], [4.464, 9.54, 22.082], [6.99, 9.538, 21.891], [6.954, 4.295, 23.845], [1.704, 7.792, 23.842], [4.565, 1.027, 18.174], [1.74, 6.04, 21.886], [9.439, 7.745, 18.445], [0.981, 4.321, 20.097], [4.464, 6.041, 22.082], [0.328, 0.797, 22.375], [6.176, 4.276, 20.156], [5.752, 7.722, 20.228], [3.572, 2.292, 14.481], [1.75, 9.497, 19.697], [1.921, 2.431, 19.746], [9.396, 7.791, 23.894], [0.546, 0.875, 20.208], [0.331, 7.792, 22.37], [5.582, 7.79, 22.375], [2.995, 6.04, 23.47], [2.994, 2.542, 23.473], [4.144, 7.79, 23.898], [7.247, 6.152, 19.866], [2.996, 9.54, 23.472], [6.988, 2.541, 21.892], [6.951, 0.792, 23.845], [4.517, 7.61, 18.508], [2.742, 8.789, 17.617], [1.553, 7.938, 16.473], [0.152, 8.956, 15.76], [5.719, 0.481, 16.447], [5.64, 9.126, 14.492], [7.729, 8.928, 17.83], [1.922, 5.653, 13.664], [8.845, 6.172, 14.91], [8.268, 7.975, 20.083], [4.666, 3.726, 14.468], [3.784, 7.909, 10.416], [4.359, 5.546, 10.474], [9.971, 4.266, 18.715], [6.367, 9.266, 16.347], [8.367, 4.337, 14.949], [8.025, 9.353, 15.184], [7.55, 7.054, 13.93], [0.138, 9.524, 18.425], [5.047, 0.455, 14.022], [3.645, 3.037, 19.021], [0.064, 6.261, 14.26], [0.53, 2.209, 14.947], [6.729, 8.63, 13.019], [5.831, 7.674, 11.752]]}, "structure_after_r2SCAN": {"cell_angstrom": [10.5, 10.5, 29.0], "elements": "O O O Si O Si Si Si O O O O O O Si O Si Si O O O O O O Si O Si O O Si Si Si O Si O O O Si Si O O O O O O O O Si O O O Si O Si O O O O O O Si O Si O Si O Si O Si O Si O O O O O O O Hf O O O O O O Hf Hf Hf O Hf O Hf O O Hf O O O O O O O O O O Hf O O Hf O O O O Hf O Hf Hf O O O O Hf O Hf O O Hf O O O Hf Hf O O Hf Hf Hf Hf O Hf Hf O O Hf O Ta O O O O Ta Ta O Ta O O Li Ta O O O O Li O O O Ta O", "tags": "101000111111111001111000110001010101111100111011101011100000001001110000112112112122122211111222121211211222112211112222212112211111212222212221111111111111111111111111", "positions_angstrom": [[8.405, 9.206, 12.265], [4.009, 0.845, 5.696], [1.206, 1.559, 12.505], [4.506, 9.771, 5.811], [3.148, 3.468, 6.164], [2.521, 4.906, 6.76], [3.15, 4.868, 9.682], [9.081, 2.99, 9.205], [7.818, 0.625, 10.608], [9.512, 5.409, 10.817], [8.965, 2.338, 13.147], [9.337, 0.536, 16.43], [1.594, 5.249, 10.021], [0.927, 2.324, 17.8], [6.198, 0.43, 10.802], [4.399, 2.02, 8.056], [7.486, 9.611, 6.003], [3.84, 1.904, 9.647], [5.992, 10.399, 12.326], [2.581, 0.931, 10.175], [2.394, 4.311, 15.14], [7.993, 0.663, 5.861], [10.472, 0.589, 6.246], [8.596, 8.468, 5.588], [8.931, 9.97, 10.936], [6.83, 5.925, 10.364], [9.773, 7.464, 6.144], [3.448, 8.718, 5.1], [9.188, 4.302, 8.274], [1.48, 0.455, 11.309], [3.411, 1.947, 6.759], [7.924, 4.921, 10.874], [0.634, 7.739, 5.255], [10.404, 1.608, 13.499], [2.069, 1.305, 7.417], [2.133, 9.556, 11.837], [2.064, 6.991, 12.291], [9.428, 9.956, 15.239], [0.384, 4.524, 10.818], [7.855, 3.415, 10.184], [2.666, 6.396, 6.052], [0.243, 10.16, 8.641], [9.046, 8.76, 9.867], [10.453, 3.067, 10.148], [0.99, 4.429, 12.365], [9.349, 5.873, 6.071], [5.781, 9.83, 9.721], [2.351, 8.109, 11.073], [1.135, 8.03, 9.965], [8.902, 1.745, 8.14], [5.183, 1.664, 10.548], [9.834, 4.478, 6.785], [3.222, 3.314, 10.056], [7.819, 3.423, 13.554], [10.381, 0.163, 11.055], [1.863, 9.152, 6.94], [10.144, 7.732, 7.721], [6.03, 9.548, 5.23], [9.42, 3.087, 5.98], [0.948, 4.583, 6.934], [9.185, 1.55, 6.539], [3.348, 5.159, 8.117], [5.316, 6.869, 10.291], [7.209, 9.273, 7.566], [2.166, 7.961, 5.826], [6.252, 2.972, 13.762], [10.432, 8.601, 9.046], [7.787, 4.626, 12.496], [1.078, 0.036, 7.302], [4.611, 9.432, 7.409], [5.838, 8.989, 8.363], [5.655, 7.423, 8.752], [8.887, 2.713, 18.761], [2.44, 7.013, 15.048], [1.743, 4.17, 23.682], [5.82, 0.705, 20.095], [8.261, 0.41, 19.43], [4.182, 0.661, 23.732], [9.833, 0.963, 18.261], [6.044, 5.962, 18.135], [1.778, 2.424, 21.725], [4.911, 4.139, 16.095], [1.742, 0.67, 23.678], [6.995, 7.665, 23.682], [8.848, 6.696, 16.476], [5.62, 4.164, 22.208], [0.372, 4.167, 22.206], [8.288, 5.914, 23.306], [3.459, 5.613, 18.472], [7.185, 2.24, 19.619], [5.173, 7.695, 16.497], [1.782, 6.078, 19.558], [6.021, 2.41, 18.015], [4.185, 4.163, 23.732], [5.619, 0.663, 22.21], [9.433, 0.666, 23.734], [10.022, 0.084, 13.894], [1.78, 9.415, 21.724], [3.808, 4.987, 13.193], [9.436, 4.165, 23.732], [3.006, 0.449, 19.403], [0.476, 7.592, 20.06], [9.751, 2.418, 21.916], [3.091, 1.055, 16.713], [9.009, 5.685, 18.9], [8.286, 9.413, 23.308], [9.756, 9.418, 21.918], [4.503, 2.413, 21.919], [6.937, 9.402, 19.56], [3.006, 7.748, 19.821], [7.03, 5.916, 21.723], [9.754, 5.916, 21.913], [0.876, 6.624, 17.655], [5.003, 4.224, 18.063], [5.286, 9.45, 18.31], [2.032, 2.507, 15.886], [8.285, 2.415, 23.309], [4.505, 9.412, 21.916], [7.031, 9.41, 21.725], [6.994, 4.167, 23.679], [1.744, 7.664, 23.676], [4.533, 0.909, 17.985], [1.781, 5.912, 21.72], [9.428, 7.632, 18.262], [1.0, 4.191, 19.947], [4.505, 5.913, 21.916], [0.369, 0.669, 22.209], [6.183, 4.147, 20.006], [5.77, 7.602, 20.072], [3.59, 2.107, 14.371], [1.773, 9.362, 19.518], [1.934, 2.297, 19.572], [9.436, 7.663, 23.729], [0.56, 0.742, 20.047], [0.372, 7.664, 22.204], [5.623, 7.662, 22.209], [3.036, 5.912, 23.304], [3.035, 2.415, 23.307], [4.185, 7.662, 23.733], [7.268, 6.022, 19.697], [3.036, 9.412, 23.306], [7.028, 2.414, 21.726], [6.992, 0.664, 23.679], [4.521, 7.464, 18.363], [2.723, 8.674, 17.51], [1.522, 7.856, 16.344], [0.035, 8.781, 15.628], [5.684, 0.396, 16.301], [5.547, 9.028, 14.404], [7.723, 8.826, 17.662], [1.948, 5.602, 13.539], [8.814, 6.003, 14.799], [8.271, 7.856, 19.9], [4.525, 3.674, 14.325], [3.781, 7.887, 10.433], [4.376, 5.531, 10.456], [9.972, 4.14, 18.517], [6.304, 9.166, 16.214], [8.265, 4.188, 14.949], [7.942, 9.35, 15.013], [7.598, 7.026, 13.859], [0.159, 9.391, 18.249], [4.935, 0.401, 13.95], [3.61, 2.892, 18.722], [0.097, 6.038, 14.3], [0.45, 2.27, 14.862], [6.75, 8.616, 12.978], [5.858, 7.668, 11.71]]}, "run_times": ["melt and quench of 2 cells with the learned potential PET-MAD, 64 runs (168 atoms): 2,199 to 11,601 s each on 4 vCPUs (AMD EPYC, Intel Xeon).", "r²SCAN relaxation, 127 runs (168 atoms): 124 to 690 s each on 16 vCPUs (AMD EPYC, Intel Xeon).", "HSE06 single point, 4 runs (168 atoms): 436 to 1,161 s each on 16 vCPUs (AMD EPYC, Intel Xeon)."]}